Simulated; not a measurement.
{"property": "how strain changes a hop's barrier", "host": "zinc-blende CdTe", "formula": "CdTe", "defect": "As on a site of Te paired with a vacancy of Te", "symbol": "As_Te–v_Te", "method": "Plane-wave PAW DFT, in a supercell of 256 sites with one k-point away from Γ, Gaussian smearing of 0.01 eV and no symmetry, at 0 K and without vibrations, dispersion or spin–orbit coupling. The starts are the lowest form and the highest saddle of the lowest path for long-range travel that a search with elastic bands had found in r²SCAN, without strain and with an older build. That path keeps the vacancy within 6.5 Å of the guest. r²SCAN relaxed the atoms to 0.005 eV/Å without strain, and to 0.01 at each strain of the series. The saddle, to twice those forces, came from a minimum-mode search that tested its curvature and order once but not its ends, and was mostly followed by relaxations across that mode and our own Newton steps along it. HSE06 and PBEsol each moved the atoms again, without strain. Each method has its own lattice and elastic constants, and its cutoff's middle is 450 eV in r²SCAN, 390 eV in HSE06 and 390 eV in PBEsol. Each relaxed cell was searched for lower electronic states. A strained one starts from the unstrained structure and magnetic order, so another form may come lower under strain. Dipoles come from the stress less the perfect supercell's, averaged over the defect's own symmetry. Charged formation energies have Kumagai and Oba's correction, with r²SCAN's static permittivity and its slope in the strain. Their dipoles take the band edge's own slope, in place of the program's estimated offset. A barrier is a plain difference of energies.", "known_error": "This kind missed its check against measurements. The main methods missed five measured migration volumes, all small, by 93% of their mean size on average. Only one was in a host with a gap, germanium, where r²SCAN has the right sign but over twice the size. No saddle's anisotropy was checked. A migration volume can depend on the supercell's size, mostly in oxides and Ge. In r²SCAN a larger supercell changed 13 of 77 migration volumes by over 10% and 0.5 Å³, with a median of 19% among those. Ten of them were among the 32 in oxides, and two among the five in Ge.", "definitions": "Strain and stress are positive in tension. The conventional cell's a lies along x and its b in the plane of x and y, and tensors are listed as xx, yy, zz, yz, xz and xy. The elastic dipole is minus the formation energy's slope in the strain, with the atoms' chemical potentials fixed. The relaxation volume is that energy's slope in the pressure, where 1 Å³ is 6.24 meV/GPa. It's the crystal's change of volume at a fixed number of sites. An atom's listed neighbours are only its nearest, and may leave out bonds that are over about a tenth longer. So these volumes and the series leave out the new site that a vacancy's atom may take elsewhere, which its formation volume and enthalpy would include. A charged defect's values depend on where its electrons go, and have the Fermi level tied to the valence band's top unless they name the conduction band. Where a strain splits either edge, dipoles and slopes take its mean. The barrier is the saddle's energy over the lowest form's, which needn't lie beside it, and leaves out the defect's formation. The migration dipole is the saddle's less the mean over the lowest form's orientations, and a positive migration volume means that pressure raises the barrier. Under biaxial strain the crystal is a film on the named plane with a free face, and under uniaxial stress a bar along the named direction with free sides, both by linear elasticity. Slopes are for the printed orientation under each equivalent plane or direction. The series takes at each sign the one that lowers the energy most, as if the defect could turn, and does so for the form and the saddle separately, so it gives the easiest copy of this hop, which needn't be enough for long-range travel. The barrier's slopes hold only while a strain splits the lowest form's orientations by less than kT.", "notes": ["This charge needn't be the stable one at a given Fermi level.", "The series changes the barrier by more than the margin at which the search met another saddle on this path. No such rival was strained, so at the larger strains this needn't be the barrier to travel."], "host_crystal": {"space_group": "F-43m", "a_b_c_Å": {"r²SCAN": [6.557, 6.557, 6.557], "HSE06": [6.564, 6.564, 6.564], "PBEsol": [6.489, 6.489, 6.489]}, "volume_per_atom_Å3": {"r²SCAN": 35.25, "HSE06": 35.35, "PBEsol": 34.16}, "bulk_modulus_GPa": {"r²SCAN": 40, "HSE06": 40, "PBEsol": 41}, "elastic_constants_in_r²SCAN_GPa": {"C11": 52, "C12": 35, "C44": 20}, "band_gap_eV": {"r²SCAN": 1.17, "HSE06": 1.5, "PBEsol": 0.65}, "gap_under_pressure_meV_per_GPa": {"r²SCAN": 79.7, "HSE06": 86.0, "PBEsol": 70.5}}, "lowest_form": {"charge": 1, "net_spin_μB": 0, "structure_in_r²SCAN": {"point_group_within_0.04_Å": "m", "in_words": "One As has 4 Cd at 2.53 to 2.60 Å, and lies on a site of Te, which in the perfect crystal has 4 neighbours at a mean 2.84 Å. A site of Te, which in the perfect crystal has 4 neighbours at a mean 2.84 Å, is empty, with 4 Cd at 3.56 to 3.58 Å from its middle. The host's other largest moves are Cd by 0.75 Å, Cd by 0.74 Å, Cd by 0.74 Å and Cd by 0.74 Å.", "nearest_atoms_Å": ["As -1.66 -1.66 -0.03", "Cd -0.49 -0.49 1.88", "Cd -0.12 -3.20 -1.43", "Cd -3.20 -0.12 -1.43", "Cd -3.15 -3.16 1.49", "Cd -0.42 3.70 -2.04", "Cd 3.73 3.73 2.10", "Cd 3.70 -0.42 -2.04"]}, "Bader_charges_and_volumes_in_r²SCAN": "As -0.73 e and 34.9 Å³; the perfect host's Cd +0.62 e and 24.9 Å³; the perfect host's Te -0.62 e and 45.6 Å³", "elastic_dipole_eV": {"r²SCAN": [4.2, 4.2, 4.1, 0.1, 0.1, 0.1], "HSE06": [4.3, 4.3, 4.3, 0.1, 0.1, 0.1], "PBEsol": [4.4, 4.4, 4.4, 0.1, 0.1, 0.1]}, "relaxation_volume_Å3": {"r²SCAN": 16.4, "HSE06": 17.4, "PBEsol": 17.2}, "relaxation_volume_with_the_Fermi_level_at_the_conduction_band_Å3": {"r²SCAN": 29.1, "HSE06": 31.2, "PBEsol": 28.5}}, "saddle": {"charge": 1, "net_spin_μB": 0, "structure_in_r²SCAN": {"point_group_within_0.04_Å": "1", "in_words": "One As lies between the sites, with 1 Cd at 2.54 Å and 3 Cd at 2.75 to 2.90 Å. A site of Te, which in the perfect crystal has 4 neighbours at a mean 2.84 Å, is empty, with 2 Cd at 2.60 to 2.62 Å, 1 Cd at 2.86 Å and 1 Cd at 3.56 Å from its middle. A site of Te, which in the perfect crystal has 4 neighbours at a mean 2.84 Å, is empty, with 1 Cd at 2.69 Å, 2 Cd at 2.95 to 3.02 Å and 1 Cd at 3.57 Å from its middle. The host's other largest moves are Cd by 0.73 Å, Cd by 0.72 Å, Cd by 0.65 Å and Cd by 0.61 Å.", "nearest_atoms_Å": ["As -0.05 -0.08 -0.49", "Cd -0.02 -0.06 2.05", "Cd 0.14 -2.69 -1.34", "Cd -2.66 0.17 -1.37", "Cd 2.69 -0.15 -1.44", "Cd -0.22 3.01 -1.59", "Cd -3.64 -3.65 2.33", "Cd 3.71 3.72 2.35"]}, "Bader_charges_and_volumes_in_r²SCAN": "As -0.82 e and 36.5 Å³", "elastic_dipole_eV": {"r²SCAN": [-5.7, -4.4, 3.2, -0.4, -0.2, 0.1], "HSE06": [-5.3, -4.5, 3.8, -0.4, -0.3, 0.2], "PBEsol": [-5.2, -3.6, 3.3, -0.5, -0.3, 0.1]}, "relaxation_volume_Å3": {"r²SCAN": -9.2, "HSE06": -8.0, "PBEsol": -7.1}, "relaxation_volume_with_the_Fermi_level_at_the_conduction_band_Å3": {"r²SCAN": 3.6, "HSE06": 5.8, "PBEsol": 4.2}}, "hop": {"largest_moves_between_its_ends": "As by (3.4, 3.4, 0.0) Å, Cd by (1.0, 1.0, 0.0) Å and Cd by (-0.5, 0.6, 0.6) Å", "barrier_eV": {"r²SCAN": 1.54, "HSE06": 1.61, "PBEsol": 1.42}, "migration_dipole_eV": {"r²SCAN": [-9.8, -8.6, -0.9, -0.4, -0.2, 0.1], "HSE06": [-9.6, -8.8, -0.5, -0.4, -0.3, 0.2], "PBEsol": [-9.6, -8.1, -1.1, -0.5, -0.3, 0.1]}, "migration_volume_Å3": {"r²SCAN": -25.6, "HSE06": -25.4, "PBEsol": -24.3}, "slopes_of_the_barrier": {"meV_per_%_of_biaxial_strain": {"(0 0 1)": {"r²SCAN": 172, "HSE06": 177, "PBEsol": 162}, "(0 1 0)": {"r²SCAN": -8, "HSE06": -14, "PBEsol": -2}, "(1 0 0)": {"r²SCAN": -38, "HSE06": -31, "PBEsol": -39}}, "meV_per_%_of_strain_under_uniaxial_stress": {"[1 1 0]": {"r²SCAN": 86, "HSE06": 85, "PBEsol": 80}, "[1 -1 0]": {"r²SCAN": 87, "HSE06": 90, "PBEsol": 82}, "[1 0 -1]": {"r²SCAN": -6, "HSE06": -9, "PBEsol": -4}, "[0 1 1]": {"r²SCAN": -15, "HSE06": -12, "PBEsol": -14}, "[0 1 -1]": {"r²SCAN": -23, "HSE06": -19, "PBEsol": -24}, "[1 0 1]": {"r²SCAN": -2, "HSE06": -4, "PBEsol": 3}}}, "classical_rates_with_an_assumed_prefactor_of_1e13_per_s": {"at_400_°C": {"log10_of_hops_per_s": {"r²SCAN": 1.5, "HSE06": 0.9, "PBEsol": 2.4}, "factor_at_1_GPa_of_pressure": {"r²SCAN": 16.0, "HSE06": 15.0, "PBEsol": 14.0}, "range_of_the_methods_in_decades": 1.5}}}, "agreement_of_the_methods": "Each of the defect's volumes and slopes has 3 methods. Of the 13 that aren't close to zero, they agree on every sign, and their range is a median 19% of the largest size.", "series_in_r²SCAN": {"hydrostatic_pressure": {"volume_change_%": [-1.5, 0.0, 1.5], "pressure_GPa": [0.63, 0.0, -0.58], "lowest_form": {"mean_distance_from_As_to_its_4_nearest_Cd_Å": [2.566, 2.577, 2.588], "mean_distance_from_an_empty_site_of_Te_to_its_neighbours_Å": [3.528, 3.572, 3.611]}, "saddle": {"mean_distance_from_As_to_its_3_nearest_Cd_Å": [2.66, 2.687, 2.715], "mean_distance_from_an_empty_site_of_Te_to_its_neighbours_Å": [2.962, 2.982, 3.005]}, "barrier_eV": [1.442, 1.541, 1.635]}, "biaxial_strain_on_(0 0 1)_unless_another_is_named": {"strain_%": [-2.0, -1.0, 0.0, 1.0, 2.0], "stress_GPa": [-0.84, -0.41, 0.0, 0.38, 0.74], "volume_change_per_unit_strain": 0.65, "lowest_form": {"plane": ["(0 1 0)", "(0 1 0)", null, "(0 0 1)", "(0 0 1)"], "mean_distance_from_As_to_its_4_nearest_Cd_Å": [2.567, 2.572, 2.577, 2.581, 2.585], "mean_distance_from_an_empty_site_of_Te_to_its_neighbours_Å": [3.538, 3.555, 3.572, 3.592, 3.613]}, "saddle": {"plane": ["(0 0 1)", "(0 0 1)", null, "(1 0 0)", "(1 0 0)"], "mean_distance_from_As_to_its_3_nearest_Cd_Å": [2.653, 2.666, 2.687, 2.717, 2.749], "mean_distance_from_an_empty_site_of_Te_to_its_neighbours_Å": [2.97, 2.976, 2.982, 2.986, 2.993]}, "barrier_eV": [1.204, 1.371, 1.541, 1.508, 1.485]}, "uniaxial_stress_along_[1 1 0]_unless_another_is_named": {"strain_%": [-1.0, 0.0, 1.0], "stress_GPa": [-0.4, 0.0, 0.39], "volume_change_per_unit_strain": 0.33, "lowest_form": {"direction": ["[1 -1 0]", null, "[1 1 0]"], "mean_distance_from_As_to_its_4_nearest_Cd_Å": [2.575, 2.577, 2.578], "mean_distance_from_an_empty_site_of_Te_to_its_neighbours_Å": [3.561, 3.572, 3.583]}, "saddle": {"direction": ["[1 -1 0]", null, "[0 1 -1]"], "mean_distance_from_As_to_its_3_nearest_Cd_Å": [2.672, 2.687, 2.702], "mean_distance_from_an_empty_site_of_Te_to_its_neighbours_Å": [2.984, 2.982, 2.982]}, "barrier_eV": [1.455, 1.541, 1.522]}}, "run_times": ["r²SCAN relaxation and search for lower states of the perfect supercell, in the DFT code (256 atoms): 874 s on 32 vCPUs (Intel Xeon).", "r²SCAN relaxation and search for lower states, in the DFT code (255 atoms): 841 s on 32 vCPUs (AMD EPYC 9755).", "r²SCAN relaxations and searches for lower states under strain of the perfect supercell, in the DFT code, 7 runs (256 atoms): 649 to 2,309 s each on 32 vCPUs (AMD EPYC, AMD EPYC 9755, Intel Xeon 6975P-C).", "r²SCAN relaxations and searches for lower states under strain, in the DFT code (255 atoms): 6,278 s on 32 vCPUs (AMD EPYC 9755).", "r²SCAN saddle search and search for lower states, in the DFT code (255 atoms): 3,533 s on 32 vCPUs (AMD EPYC 9755).", "r²SCAN saddle searches and searches for lower states under strain, in the DFT code (255 atoms): 5,028 s on 32 vCPUs (AMD EPYC).", "HSE06 relaxation and search for lower states of the perfect supercell, in the DFT code (256 atoms): 171 s on one H100.", "HSE06 relaxation and search for lower states, in the DFT code (255 atoms): 186 s on one H100.", "HSE06 saddle search and search for lower states, in the DFT code (255 atoms): 244 s on one H100.", "PBEsol relaxation and search for lower states of the perfect supercell, in the DFT code (256 atoms): 576 s on 32 vCPUs (AMD EPYC 9755).", "PBEsol relaxation and search for lower states, in the DFT code (255 atoms): 713 s on 32 vCPUs (AMD EPYC 9755).", "PBEsol saddle search and search for lower states, in the DFT code (255 atoms): 954 s on 32 vCPUs (Intel Xeon 6975P-C)."]}